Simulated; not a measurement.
{"formula": "PrCuAl", "space_group": "P-62m", "property": "Bader charges", "method": {"name": "r²SCAN, with Bader's analysis of the density", "program": "our DFT code", "known_error": "In our tests on ten compounds of lanthanides with 4f in the core, our DFT code's charge on the lanthanide was 0.03 to 0.08 e higher than VASP's, and no other element's differed by more."}, "notes": ["Sites are numbered by element in the order of the structure's list, and are given only where an element's atoms differ by 0.05 e or more.", "A Bader charge is not an oxidation state: in a salt it's usually smaller, and in an alloy it also counts how the atoms share the space.", "Our own script averages the atoms' charges, and gives any maximum of the density on a bond between two like atoms of a non-metal or metalloid to those atoms.", "Electrons between the atoms, as in an electride, count as an atom's unless the density has a maximum there.", "The remaining notes are on the crystal's structure and ground state.", "Pr is calculated as trivalent, with its 4f electrons held in the core, so their moment and levels are left out. Its PAW file is pslibrary's, regenerated with an added f projector that was set by agreement with VASP."], "caution": "The crystal's structure or ground state is in some doubt; see the notes after the results.", "structure": {"cell": {"a": 7.268, "c": 4.102}, "sites": [["Pr", "3f", 0.4191, 0, 0], ["Cu", "1a", 0, 0, 0], ["Cu", "2d", "1/3", "2/3", 0.5], ["Al", "3g", 0.7757, 0, 0.5]], "relaxed_in": "r²SCAN", "starting_structure": "a calculated one from the Materials Project"}, "values": {"mean_charges_e": {"Pr": 1.3, "Cu": -1.4, "Al": 0.1}, "charges_of_unlike_sites_e": {"Cu1": -1.86, "Cu2": -1.17}, "mean_basin_volumes_Å3": {"Pr": 21.6, "Cu": 22.3, "Al": 18.6}}, "ground_state": {"method": "r²SCAN", "program": "our DFT code", "energy_above_hull_meV_per_atom": 0, "magnetic_order_without_4f_moments": "none"}, "notes_on_the_results": {"notes": ["The remaining notes are on the crystal's structure and ground state.", "Learned potentials relaxed some other structures of this formula and put them higher, and DFT didn't calculate them, so one may still be lower."]}, "run_times": {"this_property": ["Our DFT code, r²SCAN single point with Bader charges (9 atoms, 588 k-points): 75 s on 4 vCPUs (Intel Xeon)."]}}